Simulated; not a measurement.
{"formula": "CaSc2S4", "space_group": "Pnma", "property": "dielectric response", "method": {"name": "r²SCAN perturbation theory, at 0 K", "program": "dft"}, "notes": ["The indices and the reflectance, at normal incidence, hold well below the gap and above the vibrations, and the polarisability is by Clausius and Mossotti's relation. A single permittivity is a mean over directions, and the single index and the reflectance follow from the mean electronic permittivity. The principal indices are listed lowest first, and the birefringence is their spread.", "Tensors have x along a and y in the plane of a and b, and a Born tensor is that of the atom at its site's listed position, with a row for each direction of the field. An element's sites are numbered in the structure's order.", "The listed frequencies are harmonic, at Γ and transverse, with each degenerate set given once. Stability away from Γ wasn't calculated.", "The remaining notes are on the crystal's structure and ground state.", "The gap in r²SCAN is typically 20 to 30% too narrow, by our tests."], "caution": "Some of these results are doubtful; see the notes after them.", "structure": {"cell": {"a": 11.541, "b": 3.735, "c": 13.491}, "sites": [["Ca", "4c", 0.2399, 0.25, 0.1668], ["Sc", "4c", 0.0574, 0.25, 0.3879], ["Sc", "4c", 0.0857, 0.25, 0.9033], ["S", "4c", 0.0916, 0.25, 0.5748], ["S", "4c", 0.298, 0.25, 0.831], ["S", "4c", 0.3747, 0.25, 0.533], ["S", "4c", 0.4668, 0.25, 0.285]], "relaxed_in": "r²SCAN", "starting_structure": "a measured one from the Crystallography Open Database"}, "values": {"static_permittivity": 19.1, "electronic_permittivity": 6.73, "ionic_permittivity": 12.4, "refractive_index": 2.59, "principal_refractive_indices": [2.526, 2.618, 2.637], "birefringence": 0.111, "reflectance_below_the_gap": 0.197, "electronic_polarisability_Å3_per_formula_unit": 22.8, "static_permittivity_tensor": [[20.0, 0, 0], [0, 19.4, 0], [0, 0, 17.9]], "electronic_permittivity_tensor": [[6.38, 0, 0], [0, 6.95, 0], [0, 0, 6.85]], "born_charges_e": [{"site": "Ca", "mean": 2.67, "tensor": [[2.92, 0, -0.04], [0, 2.38, 0], [0.16, 0, 2.72]]}, {"site": "Sc1", "mean": 3.93, "tensor": [[3.16, 0, -0.15], [0, 4.23, 0], [0.02, 0, 4.41]]}, {"site": "Sc2", "mean": 3.87, "tensor": [[3.41, 0, -0.51], [0, 4.53, 0], [-0.38, 0, 3.68]]}, {"site": "S1", "mean": -2.55, "tensor": [[-2.23, 0, -0.13], [0, -2.82, 0], [0.02, 0, -2.59]]}, {"site": "S2", "mean": -2.65, "tensor": [[-3.11, 0, -0.09], [0, -2.82, 0], [-0.14, 0, -2.02]]}, {"site": "S3", "mean": -2.57, "tensor": [[-2.17, 0, 0.15], [0, -2.87, 0], [-0.04, 0, -2.67]]}, {"site": "S4", "mean": -2.71, "tensor": [[-1.98, 0, 0.59], [0, -2.63, 0], [0.69, 0, -3.54]]}], "infrared_active_frequencies_cm-1": [65, 83, 97, 97, 106, 139, 142, 150, 156, 166, 173, 187, 189, 204, 212, 217, 223, 224, 229, 248, 258, 259, 274, 276, 285, 287, 324, 339, 350, 350, 378, 381], "permittivity_that_each_adds": [0.35, 0.0, 0.44, 0.03, 0.06, 0.0, 1.97, 0.09, 0.06, 0.27, 0.04, 0.78, 0.25, 0.01, 0.06, 0.29, 0.09, 0.84, 3.26, 0.44, 0.51, 0.21, 0.05, 0.53, 0.74, 0.85, 0.01, 0.0, 0.0, 0.01, 0.1, 0.01], "other_optical_frequencies_cm-1": [72, 73, 86, 91, 105, 109, 109, 115, 118, 118, 120, 126, 133, 134, 139, 156, 165, 179, 194, 197, 206, 212, 214, 216, 219, 222, 225, 226, 227, 229, 234, 237, 238, 247, 251, 257, 257, 259, 261, 270, 272, 290, 301, 302, 327, 337, 350, 378, 396], "highest_polar_longitudinal_frequency_cm-1": 418}, "ground_state": {"method": "r²SCAN", "program": "dft", "energy_above_hull_meV_per_atom": 0, "magnetic_order": "none"}, "notes_on_the_results": {"notes": ["The k-mesh may be coarse for the vibrations. It wasn't refined further, since a small error in their forces would change the static permittivity by under 4%.", "Of the 12.4 that the ions add to the mean permittivity, 3.26 comes from the vibration at 229 cm⁻¹ (kinetic energy 62% S and 31% Sc) and 1.97 from that at 142 cm⁻¹ (56% Ca, 29% S and 15% Sc). The lowest vibration that adds 0.1 or more is at 65 cm⁻¹ (55% S and 37% Sc), and adds 0.35. The polar vibrations' mean frequency, weighted by what each adds and taken over inverse squares, is 172 cm⁻¹.", "The lowest optical vibration's kinetic energy is 55% S and 37% Sc, and the highest one's 67% S and 29% Sc.", "The structure's symmetry forbids piezoelectricity."], "on_the_method": {"known_error": "In our tests against measurements, in r²SCAN, electronic permittivities over 5, in transition metals' compounds, were typically 16% too high (12 crystals), and static ones under 20 in those compounds were 13% off (10, mostly measured at room temperature)."}}, "run_times": {"this_property": ["r²SCAN DFPT Γ-point phonons, permittivity and Born charges with their ground state (28 atoms, 24 k-points, further k-points of its own for the field's response): 3.0 min on 16 vCPUs (AMD EPYC)."]}}